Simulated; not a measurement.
{"formula": "KNaSO4", "space_group": "P3m1", "property": "orbital make-up of the electronic states", "method": {"name": "r²SCAN, with Löwdin's projections of the states", "program": "our DFT code", "known_error": "In our tests on 61 crystals, our DFT code and VASP agreed within 0.05 eV on a centre and 1 point on a share nine times in ten, but another choice of orbitals often changes a share by 10 to 60% of itself, and typically moves a centre by 0.1 eV, or by 0.3 for an early metal's d and 0.7 for a metal's p."}, "notes": ["Our DFT code projects the states on free atoms' orbitals, made orthogonal by Löwdin's method, and our own script averages over energy, so counts and shares are approximate.", "A shell's centre is the mean energy of the middle 80% of its filled states, over all its element's atoms, and its marks are the means around their 10% and 90% points. Its count includes its share of the bonds, so a formally empty shell has one too.", "What a shell has below the lowest energy that is counted, as in the 2s bands of N, O and F, is left out, so its count can be short.", "Energies are from the valence-band top, and states are counted down to −12 eV, or −17 for K 3p. A shell may have gaps between its marks, so its centre is a mean and needn't be a level. Weight in a distant band can pull a mark far out, and the centre too.", "The shares of the highest filled and the lowest empty state are means over any states that are degenerate with them. Those within 0.3 eV can differ, since a flatter band nearby can outweigh that state.", "The remaining notes are on the crystal's structure and ground state.", "The gap in r²SCAN is typically 20 to 30% too narrow, by our tests."], "caution": "Some of these results are doubtful; see the notes after them.", "values": {"filled_shells": {"K 3p": {"electrons_per_atom": 6.0, "centre_eV": -10.9, "lower_mark_eV": -11.0, "upper_mark_eV": -10.8}, "S 3p": {"electrons_per_atom": 1.2, "centre_eV": -5.78, "lower_mark_eV": -6.1, "upper_mark_eV": -4.3}, "O 2p": {"electrons_per_atom": 5.0, "centre_eV": -2.48, "lower_mark_eV": -6.3, "upper_mark_eV": -0.2}}, "shares_within_0.3_eV_of_the_valence_band_top_percent": {"O 2p": 99, "the rest": 1}, "shares_within_0.3_eV_of_the_conduction_band_bottom_percent": {"O 2p": 2, "the rest": 97}, "shares_of_the_highest_filled_state_percent": {"O 2p": 99, "the rest": 1}, "shares_of_the_lowest_empty_state_percent": {"O 2p": 1, "the rest": 99}}, "structure": {"cell": {"a": 5.581, "c": 7.16}, "sites": [["K", "1a", 0, 0, 0], ["K", "1b", "1/3", "2/3", 0.3328], ["Na", "1a", 0, 0, 0.4988], ["Na", "1c", "2/3", "1/3", 0.7011], ["S", "1b", "1/3", "2/3", 0.7718], ["S", "1c", "2/3", "1/3", 0.2258], ["O", "1b", "1/3", "2/3", 0.9756], ["O", "1c", "2/3", "1/3", 0.0205], ["O", "3d", 0.1891, 0.8109, 0.6981], ["O", "3d", 0.8107, 0.1893, 0.2984]], "relaxed_in": "r²SCAN", "starting_structure": "a calculated one from the Materials Project"}, "ground_state": {"method": "r²SCAN", "program": "our DFT code", "energy_above_hull_meV_per_atom": 14, "magnetic_order": "none"}, "notes_on_the_results": {"notes": ["The highest energy at which K 3p holds most of the states is −10.77 eV, and the next band begins 1.90 eV above that.", "The rest of the states lies in shells that aren't named, such as most elements' outer s, or in no orbital, as between the atoms. At the conduction-band bottom it is so large that the named shells are a poor description. Most metals' empty p shells aren't projected on, so their neighbours' counts and shares take in part of that weight."]}, "run_times": {"this_property": ["Our DFT code, r²SCAN single point with density of states (14 atoms, 100 k-points, 1,152-point k-mesh for the density of states): 22 s on 16 vCPUs (Intel Xeon)."]}}